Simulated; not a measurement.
{"step": "Ru(EtCp)(dmpd)* → Ru(CH3C(CH)CHC(CH2)CH3)(EtCp)* + H*", "covered_by": "(EtCp)*, 2 in the cell, or 1.3 a nm²", "abbreviations": {"dmpd": "2,4-dimethylpentadienyl, C7H11", "EtCp": "ethylcyclopentadienyl, C7H9"}, "face": "Ru(0001)", "about": "Part of a network of reactions for the thermal atomic layer deposition of Ru on itself. The slab was cut from the crystal at rev-vdW-DF2's lattice (a = 2.711, c = 4.276 Å), and is 6.4 Å thick, with its lowest 50% of atoms held. In rev-vdW-DF2's tests of this slab with Cl, CO and an adatom, a finer k-mesh than the energies' moved an energy of adsorption by up to 0.01 eV (0.5%), a wider cell (where the site was the same) by 0.01 eV (0.6%), and more held layers by 0.07 eV (3.3%), where the percentages are of those energies' mean size.", "method": "Plane-wave PAW DFT in our DFT code. rev-vdW-DF2 made the structures and vibrations, from starts that learned potentials proposed, and r²SCAN+rVV10, optB88-vdW and RPBE are single points on those structures. optB88-vdW is close kin to rev-vdW-DF2, so their agreement shows little. RPBE has no dispersion, so it binds large fragments too weakly, to the slab and to each other. A star marks what is adsorbed. Energies are electronic, with no zero-point energy unless they say so. PET-MAD ran with D3 dispersion. The slab is Ru100, with its lowest 50 atoms held, in a cell of 1.59 nm² by 25 Å, with a dipole correction. Its k-mesh is 2×2 shifted for structures and 3×3 shifted for energies, which are extrapolated from a Gaussian smearing of 0.2 eV. Each energy had a search for lower electronic states. rev-vdW-DF2's also tested for a magnet, and the other methods have spin only where it found one. In a bond or a structure the slab's atoms are marked (s) and the layer's (l), and z is from the slab's highest atom under the layer alone. Atoms count as bonded within 1.22 times the sum of their covalent radii plus 0.1 Å, and hollows of different stacking aren't told apart. Wavenumbers are with the slab held still, so by the reduced mass the stretch of a bond to one of its atoms is too low, by up to about half where that atom is much the lighter. The layer is held still too, so the stretch of a heavy atom's bond to one of its light atoms can be several times too low. The layer's copies are spectators, and whatever the equation names is added to them. Every structure has that same count, which stay whole on the slab but are arranged anew, and its energy is taken against the layer alone, as its own search arranged it, which needn't be the lowest way. What is added can squeeze the spectators into the rest of a small cell, which can cost more than on a wide face at this coverage. Only a metal atom that is added, bare or in a complex, may bond to spectators, and not if one of its ligands is their like. Any other bond to one counts as another species, and so as another step. Whether such a layer would form, or last at a process's temperature, isn't tested here. Each reactant and product is at its lowest found, in a cell of its own with the whole layer. But Ru(EtCp)(dmpd)* was sought by landing the free molecule, so a lower form may lie behind a barrier. A path may pass through such a form, and the values still count from the given one.", "the_layer_alone_in_rev-vdW-DF2": {"copies_by_their_bonds": {"C to 1 Ru (×5)": 2}}, "search": "The learned potential PET-MAD began 18 scans and 40 guesses with the bonds half made, tried tops in 64 further arrangements of the spectators, and refined the lowest. DFT tried 3 of its lowest paths, and a lower one may exist. Moves between sites, of the spectators too, are taken to be faster than the step.", "known_errors": ["Against 15 barriers of small molecules on Ru, Rh, Ir and NiAl, derived from measurements (three are those of functionals that match molecular beams, one of them RPBE), the mean absolute error was 0.41 eV (46% of the mean size) in rev-vdW-DF2, 0.50 (55%) in r²SCAN+rVV10, 0.35 (39%) in optB88-vdW and 0.16 (18%) in RPBE. On average rev-vdW-DF2 put the 7 from the gas 0.56 eV (77%) too low, the 5 splittings on the surface 0.29 eV (31%) too low and the 3 recombinations 0.28 eV (22%) too high. In rev-vdW-DF2, 29 differences between them of over 0.2 eV (0.87 on average) were 58% off, and 86% had the right sign. So rev-vdW-DF2 missed our pass mark (0.2 eV and 25%, with differences under 50% off and 85% right in sign). RPBE met it. Trends between faces are barely tested. No measured case had a halogen, a precursor or a large ligand, or was on Mo or a silicide.", "In all 26 whole reactions that were checked against tabulated enthalpies (of metal halides, carbonyls and RuO₄), all four methods put the way from the gaseous precursor to the film too far uphill, by a mean 1.6 to 1.9 eV a molecule (47% to 57% of the mean size). Their spread doesn't show this error, and how it's shared among the steps is unknown.", "That check is of clean faces. Among spectators only two values were checked, water's binding among O on Ru and CO's barrier to burning among O on Rh (with 0.44 of a layer, against the measured 0.5), and the mean absolute error was 0.18 eV (20% of the mean size) in rev-vdW-DF2, 0.33 (37%) in r²SCAN+rVV10, 0.18 (21%) in optB88-vdW and 0.27 (30%) in RPBE. These are too few for a pass.", "A lower arrangement may exist. A fragment that is no step's reactant has seldom had such a start.", "Of 161 random states and tops on covered faces, a search twice as long from another seed found one lower by over 0.1 eV for 29 (18%), by 1.12 eV at most, and only a higher one for 25. It found one for 1 of the 2 that had none.", "In 14 random cases with no spin in the narrower cells, VASP's r²SCAN+rVV10 gave the saddles' heights over their two ends within 0.008 eV of this program's on average (1.0% of their mean size), and 0.04 eV at worst."], "outcome": "The top is a saddle that was converged on DFT's forces, with a negative curvature along its mode. DFT relaxations from its two sides gave the structures before and after it. Those could stop at 0.05 eV/Å, so either may be a shelf and no true minimum.", "top_above_the_reactants_eV": {"covered": {"rev-vdW-DF2": 0.71, "r²SCAN+rVV10": 0.69, "optB88-vdW": 0.9, "RPBE": 1.65, "range": "0.96 eV, 97% of their mean size (0.21 eV without RPBE)"}, "clean": {"rev-vdW-DF2": 0.38, "r²SCAN+rVV10": 0.36, "optB88-vdW": 0.55, "RPBE": 1.07}}, "top_above_the_free_molecule_eV": {"covered": {"rev-vdW-DF2": -0.49, "r²SCAN+rVV10": -0.83, "optB88-vdW": -0.4, "RPBE": 2.66, "range": "3.49 eV, 319% of their mean size (0.43 eV without RPBE)", "signs": "differ, but only by RPBE's"}, "clean": {"rev-vdW-DF2": -1.12, "r²SCAN+rVV10": -1.58, "optB88-vdW": -0.94, "RPBE": 1.69}}, "rise_of_the_top_from_the_clean_face_eV": {"rev-vdW-DF2": 0.63, "r²SCAN+rVV10": 0.75, "optB88-vdW": 0.54, "RPBE": 0.96, "range": "0.42 eV, 58% of their mean size (0.21 eV without RPBE)", "signs": "agree"}, "rates": {"about": "By transition-state theory, at kT/h over the highest in free energy of the top and the two sides, with no tunnelling, diffusion or count of equivalent paths. Where two fragments meet, a constant is per site, and is to be multiplied by both coverages. The adsorbate's atoms vibrate harmonically on a rigid slab, with imaginary modes and those under 50 cm⁻¹ raised to that, which understates the entropy of what is loosely bound. They leave out the layer's own vibrations and the entropy of its arrangements. The products apart have no energy here, so no rise to them is counted.", "°C": [200, 300, 400], "forward": {"rev-vdW-DF2_zero_point_change_to_the_top_eV": -0.27, "rev-vdW-DF2_prefactor_over_the_top_at_300_°C_per_s": "9.1e+11", "log10_rate_constant_per_s": {"rev-vdW-DF2": [7.2, 8.1, 8.7], "r²SCAN+rVV10": [7.5, 8.3, 8.9], "optB88-vdW": [5.2, 6.4, 7.3], "RPBE": [-2.8, -0.2, 1.7], "range": [10.3, 8.5, 7.2], "range_without_RPBE": [2.3, 1.9, 1.6]}}, "from_the_gas": {"about": "Of an ideal gas that is trapped at every collision, and then either leaves or takes this step, on 15 sites a nm². It assumes a free way to where the path begins, which may be a ready hole in the layer, so the real chance may be orders of magnitude lower.", "collisions_per_site_and_s_at_10_Pa": [4700.0, 4300.0, 4000.0], "log10_chance_per_collision_if_the_way_in_is_free": {"rev-vdW-DF2": [0.0, -0.1, -0.4], "r²SCAN+rVV10": [0.0, 0.0, 0.0], "optB88-vdW": [0.0, -0.3, -0.8], "RPBE": [-31.4, -26.9, -23.6], "range": [31.4, 26.9, 23.6], "range_without_RPBE": [0.0, 0.3, 0.8]}}}, "in_rev-vdW-DF2": {"apart": {"Ru(EtCp)(dmpd)*": "C to 1 Ru (×2); C to 2 Ru", "H*": "H to 3 Ru"}, "along_the_path": {"before": {"eV_against_the_top_on_the_structures_mesh": -0.02, "parting_C2–H3_Å": 1.24, "bonded": "C to 3 Ru; H to 1 Ru; C to 1 Ru (×2); C to 2 Ru (×2)"}, "top": {"eV_against_the_top_on_the_structures_mesh": 0.0, "parting_C2–H3_Å": 1.4, "bonded": "C to 3 Ru; H to 1 Ru; C to 1 Ru (×2); C to 2 Ru (×2)"}, "after": {"eV_against_the_top_on_the_structures_mesh": -1.09, "parting_C2–H3_Å": 2.83, "bonded": "Ru to 1 Ru; C to 3 Ru; H to 3 Ru; C to 1 Ru (×2); C to 2 Ru (×2)"}}, "at_the_top": {"bonds_to_the_slab_Å": {"C2–Ru(s)": [2.16, 2.33, 2.44], "H3–Ru(s)": [1.9], "C5–Ru(s)": [2.37], "C10–Ru(s)": [2.21, 2.52], "C12–Ru(s)": [2.37], "C13–Ru(s)": [2.33, 2.39]}, "own_bonds_Å": {"Ru1–C2": 2.33, "Ru1–H3": 1.86, "C2–H3": 1.4, "Ru1–C5": 2.22, "C2–C5": 1.48, "C5–C6": 1.51, "C5–C10": 1.51, "Ru1–C12": 2.19, "C10–C12": 1.51, "Ru1–C13": 2.37, "C12–C13": 1.49, "C13–H15": 1.16, "C12–C16": 1.51, "C20–C24": 1.52, "Ru1–C27": 2.25, "C24–C27": 1.5, "Ru1–C28": 2.25, "C27–C28": 1.43, "Ru1–C30": 2.2, "C28–C30": 1.44, "Ru1–C32": 2.19, "C30–C32": 1.43, "Ru1–C34": 2.17, "C27–C34": 1.44, "C32–C34": 1.44}, "bader_charge_e": -0.56, "bader_charges_e": {"Ru1": 0.63, "C2": -0.35, "C5": -0.15, "C6": 0.03, "C10": -0.18, "C12": -0.14, "C13": -0.31, "C16": 0.03, "C20": 0.02, "C24": 0.07, "C27": -0.07, "C28": -0.11, "C30": -0.1, "C32": -0.09, "C34": -0.12}, "work_function_eV": {"the_layer_alone": 4.08, "with_it": 3.33}, "wavenumbers_cm-1": "120i 46 51 61 71 95 97 123 145 175 177 210 219 229 240 251 261 266 275 282 317 331 356 365 374 390 415 427 439 464 548 559 574 586 613 634 719 764 789 790 803 806 809 839 868 875 887 893 947 964 971 980 988 994 1000 1003 1028 1029 1040 1048 1064 1086 1130 1173 1180 1211 1212 1224 1241 1282 1290 1311 1335 1336 1338 1354 1363 1373 1411 1414 1419 1422 1424 1425 1441 1454 2313 2760 2797 2837 2860 2891 2906 2916 2952 2956 2965 2974 2994 2999 3024 3109 3123 3135 3142", "to_the_nearest_spectators_Å": ["H19–H(l) 2.08", "H22–H(l) 2.40"], "structure_Å": "Ru1 0.00 0.00 3.31; C2 -0.76 1.42 1.62; H3 -1.13 0.09 1.84; H4 -1.64 1.94 2.06; C5 0.50 1.88 2.24; C6 0.55 3.13 3.09; H7 -0.47 3.46 3.37; H8 1.04 3.95 2.54; H9 1.12 2.96 4.02; C10 1.81 1.29 1.80; H11 2.66 1.93 2.14; C12 1.98 -0.09 2.39; C13 1.34 -1.35 1.91; H14 1.77 -2.21 2.44; H15 0.19 -1.44 1.84; C16 3.22 -0.24 3.25; H17 3.24 0.54 4.02; H18 4.14 -0.11 2.63; H19 3.27 -1.22 3.75; C20 -3.28 -2.34 3.59; H21 -3.10 -3.06 4.40; H22 -2.58 -2.54 2.77; H23 -4.29 -2.52 3.20; C24 -3.14 -0.90 4.07; H25 -3.40 -0.21 3.25; H26 -3.86 -0.70 4.89; C27 -1.76 -0.58 4.58; C28 -0.70 -1.51 4.83; H29 -0.74 -2.58 4.64; C30 0.44 -0.78 5.32; H31 1.39 -1.22 5.61; C32 0.08 0.60 5.41; H33 0.71 1.40 5.80; C34 -1.26 0.73 4.92; H35 -1.84 1.65 4.87; Ru(s) -0.90 0.04 -0.04; Ru(s) -2.21 2.37 -0.09; Ru(s) 0.52 2.36 -0.09; Ru(s) 1.99 -0.02 0.02; Ru(s) 0.55 -2.30 -0.07; H(l) 4.50 -2.27 2.44; H(l) -2.72 -4.88 2.26"}}, "notes": ["In RPBE the reactant lies above the free molecule at this structure, so barriers and rates from that state mean little there."], "doubts": ["The barrier to getting through the layer from the gas has no estimate here, and may be what limits this step."], "run_times": ["a search for a fragment's layers with the learned potential PET-MAD (244 atoms): 4,527 s on 16 vCPUs (AMD EPYC).", "anneals by molecular dynamics, and relaxations with a learned potential, and not DFT (132 atoms): 118 s on one shared H100.", "relaxations with a learned potential, and not DFT (132 atoms): 2 s on one shared H100.", "rev-vdW-DF2 relaxation of a slab in our DFT code, 4 runs (132 atoms): 571 to 856 s each on 16 vCPUs (AMD EPYC).", "rev-vdW-DF2 single point on a slab in our DFT code, with a search for lower electronic states, 4 runs (132 to 167 atoms): 70 to 1,230 s each on 16 vCPUs (AMD EPYC, Intel Xeon).", "a search for a fragment's poses with the learned potential PET-MAD (135 atoms): 786 s on 16 vCPUs (AMD EPYC).", "a search for a step's saddles with the learned potential PET-MAD, 2 runs (135 to 167 atoms): 1,940 to 4,554 s each on 16 vCPUs (AMD EPYC, Intel Xeon).", "a search for a fragment's poses among spectators with the learned potential PET-MAD (167 atoms): 872 s on 16 vCPUs (Intel Xeon).", "rev-vdW-DF2 search for a saddle and its ends in our DFT code, with the learned potential PET-MAD choosing the steps (167 atoms): 2,113 s on 16 vCPUs (AMD EPYC).", "r²SCAN+rVV10 single point on a slab in our DFT code, with a search for lower electronic states, 2 runs (132 to 167 atoms): 608 to 1,544 s each on 16 vCPUs (AMD EPYC, Intel Xeon).", "optB88-vdW single point on a slab in our DFT code, with a search for lower electronic states, 2 runs (132 to 167 atoms): 393 to 428 s each on 16 vCPUs (Intel Xeon).", "RPBE single point on a slab in our DFT code, with a search for lower electronic states, 2 runs (132 to 167 atoms): 107 to 130 s each on 16 vCPUs (AMD EPYC, Intel Xeon).", "rev-vdW-DF2 force constants of an adsorbate by finite differences in our DFT code, 6 runs (167 atoms): 1,395 to 3,194 s each on 16 vCPUs (AMD EPYC)."]}